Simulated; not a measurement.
{"film": "amorphous In–Ga–Zn oxide (In:Ga:Zn = 4:2:3)", "defect": "one H in an oxygen vacancy", "method": "Plane-wave PAW DFT in VASP 6.6.1, with the potentials In_d, Ga_d_GW, Zn, O and H, at 450 eV, in a periodic amorphous cell of about 72 metal atoms, made self-consistent at the one k-point (¼, ¼, ¼). Each run begins with a rough one in PBEsol, which in a charged cell gives a BRMIX warning, as it starts from neutral atoms. Every run is a single point at a structure that r²SCAN relaxed in our DFT code, in a cell that a learned potential had quenched. A defect's structure is a minimum from a search about one site. It needn't be the lowest there, nor its charge the stable one. The cell has one defect for about 100 O, and a uniform background cancels any charge. Its O are matched to the perfect film's by the least movement, which also names any vacant site, and a distance from the defect is from the nearest of that site and its H. r²SCAN and LAK are meta-GGAs, and HSE06 is a screened hybrid. A shift is a core electron's binding energy, as XPS sees it, less its element's mean in the perfect cell. An initial-state shift has no hole, and is that of the depth of r²SCAN's 1s level, for the metals too. A shift with the hole comes from the cost in total energy of taking an electron from one atom's O 1s, In 3d, Ga 2p or Zn 2p shell and out of the cell, while the valence electrons relax, without spin, and the atoms and the other core electrons are held. That cost less the 1s level's depth is set against its mean over eight O, or two atoms of that metal, drawn at random from the perfect cell, and the difference is added to the initial-state shift. A defect's cell is aligned with the perfect one on the levels of the half of the atoms that lie furthest from the defect. The atoms described are any hydroxyl's O, the nearest metal to any H on metal and, where electrons are trapped, the nearby metal or pair of metals whose spheres gain most s electrons in r²SCAN. Beside an H, those must also match the metals that hold the electrons in our DFT code. If that leaves no O or no metal, the most changed one is added, which is that within 4 Å whose 1s level the defect moves most, up or down. In, Ga and Zn count as bonded to O within 2.65, 2.35 and 2.5 Å, and to H within 2.45, 2.2 and 2.25, and H to O within 1.3.", "film's_making": "The film is modelled by 6 cubic, periodic and stoichiometric cells of 168 atoms, with no surface and no hydrogen of their own. A learned potential cooled each from a melt, at 10 K/ps from 1,900 to 700 K, at no pressure. 2 more of this film's cells were dropped for beginning to crystallise. r²SCAN relaxed the cells to zero pressure, though a cube keeps a shear stress of about 1 GPa, and aged them: it put a vacancy (neutral, and +2) or a proton at each O, or a hydride beside each metal atom, relaxed, undid that and relaxed again, and kept any form that was over 0.04 eV lower with no O–O or metal–metal bond. A wider search can still find lower ones. A sputtered or ALD film isn't made so, and its structure may differ.", "known_errors": "An initial-state shift can have the wrong sign beside a defect: in our first 450 or so defects, r²SCAN's hole added 0.4 to 1.0 eV at a hydroxyl, and took 0.3 to 1.0 eV from a metal with trapped electrons, 0.2 ± 0.1 from a hydride's metal and 0.1 ± 0.2 from an O beside a vacancy. Beside a charged defect that was alone, with no free carriers, the shifts would be roughly 0.2 eV higher for each positive charge and lower for each negative one, which can be 100% of them, and that isn't added. The few drawn atoms leave the zero of the shifts with a hole unsure by about 0.04 eV, or 8% of a shift of 0.5 eV. In five defects' cells, a cutoff of 600 eV or four k-points moved r²SCAN's shifts by at most 0.01 eV, or 2% of their mean size. Between gases, such shifts were within about 5% of those of PySCF with all electrons, though each metal had only two or three gases. No larger cell was tried, and no second code has repeated a film.", "lab_check": "Against hydroxyls' measured O 1s shifts in eight crystalline hydroxides and oxyhydroxides, r²SCAN's were 14% (0.16 eV) off on average, mostly too small, which passes our bar of 25%. LAK's and HSE06's were 12% off. In amorphous InGaZnO₄, ZnGa₂O₄ and ZnAl₂O₄, seven separations of O 1s from a metal's line, less the same in that metal's own oxide, were 92% (0.23 eV) off in r²SCAN, which misses that bar, though the sources themselves scatter by 0.1 to 0.3 eV. The shifts of metal–metal bonds in GaSe and InSe had the right sign and were 33% too small, but are too few for a test. No shift at a vacancy or a hydride was checked.", "series": "XPS shifts: single H atoms in oxygen vacancies in amorphous In–Ga–Zn oxide (In:Ga:Zn = 4:2:3)", "cell": {"name": "cell 1, site 120", "atoms_with_no_defect": "In32 Ga16 Zn24 O96", "side_Å": 12.83, "film's_density_g/cm³": 6.04}, "charge": "+1", "hydrogen_is": "H on metal", "metals_about_the_vacant_site_in_the_perfect_film": "InGaZn", "atoms_within_4_Å_of_the_defect_or_described_below,_by_their_numbers_in_this_cell,_xyz_in_Å": "the vacant site: 0.31 0.39 0.06; H 167: 0.00 0.00 0.00; Ga 44: -0.34 -1.06 -1.12; Zn 57: 0.05 2.00 1.24; In 26: 0.49 1.67 -1.67; O 108: 0.69 0.67 2.46; O 119: 1.43 2.66 -0.04; O 82: -1.31 2.33 -0.68; O 106: -0.41 0.11 -2.70; O 93: 2.58 0.61 -1.45; O 89: 1.07 -2.08 -1.63; O 123: -1.75 -2.18 -0.92; O 135: -0.31 -2.31 1.93; O 163: -2.56 0.68 1.61; Ga 45: -2.81 1.45 -0.07; In 0: 3.26 1.62 0.37; In 13: 2.85 -1.52 -0.72; O 116: -3.25 0.22 -1.37; O 139: 3.67 -0.36 1.05; O 79: -1.08 3.24 2.06; In 30: 2.69 0.17 3.04; In 15: -1.95 -3.21 0.98", "about_this_form": ["The film doesn't go back once this defect is undone, so its changes include a lasting rearrangement."], "atoms": [{"line": "O 1s of atom 93", "is": "the most changed O within 4 Å", "neighbours_(and_how_many_O_each_metal_has)": "In at 2.19 Å (5 O), In at 2.20 Å (5 O), In at 2.27 Å (5 O), In at 2.35 Å (5 O)", "from_the_defect_Å": 2.73, "in_the_perfect_film": "In at 2.09 Å (5 O), In at 2.11 Å (5 O), In at 2.12 Å (5 O)", "moved_from_there_Å": 0.61, "initial-state_shift_in_r²SCAN_eV": 0.6, "of_which_the_change_from_the_perfect_film_eV": 0.97, "shift_with_the_hole_eV": {"r²SCAN": 0.26, "LAK": 0.3, "HSE06": 0.32}}, {"line": "Ga 2p of atom 44", "is": "the nearest metal to an H on metal", "neighbours": "O at 1.81, 1.81 and 1.97 Å; H at 1.58 Å; nearest metal In at 2.91 Å", "from_the_defect_Å": 1.58, "in_the_perfect_film": "O at 1.80, 1.81, 1.84 and 1.92 Å; nearest metal In at 2.92 Å", "moved_from_there_Å": 0.95, "initial-state_shift_in_r²SCAN_eV": 0.51, "of_which_the_change_from_the_perfect_film_eV": 0.46, "shift_with_the_hole_eV": {"r²SCAN": 0.35, "LAK": 0.36, "HSE06": 0.36}}], "other_atoms_within_4_Å": {"columns": "the atom (and its neighbours), its distance from the defect in Å, its initial-state shift in r²SCAN, and the change in that from the perfect film, in eV", "rows": ["Zn 57 (4 O) 2.01 0.36 0.40", "In 26 (5 O and 1 H, was 5 O) 2.16 0.67 0.92", "O 108 (InGaZn, was InGa2Zn) 2.45 -0.14 -0.21", "O 119 (In3Zn, was In3) 2.54 0.71 0.90", "O 82 (In2GaZn, was In2Ga) 2.63 -0.13 0.09", "O 106 (In2GaZn, was In2Zn) 2.73 0.94 0.86", "O 89 (In2Ga) 2.85 0.02 -0.05", "O 123 (InGa2) 2.95 0.33 0.23", "O 135 (In2Ga, was In2Ga2) 3.03 0.20 -0.35", "O 163 (GaZn2, was GaZn3) 3.10 -0.17 -0.42", "Ga 45 (4 O) 3.16 -0.45 -0.11", "In 0 (5 O) 3.21 0.28 0.30", "In 13 (5 O) 3.27 0.59 0.60", "O 116 (InGaZn) 3.54 -0.21 -0.08", "O 139 (In4) 3.58 0.53 0.18", "O 79 (Zn4) 3.75 -0.36 0.01", "In 30 (6 O) 3.82 -0.11 -0.07", "In 15 (5 O, was 6 O) 3.88 -0.19 -0.20"]}, "initial-state_shifts_in_r²SCAN_of_the_cell's_95_O": {"mean_change_from_the_perfect_film_of_the_12_within_4_Å_eV": 0.18, "greatest_eV": {"here": 0.94, "at_the_same_sites_in_the_perfect_film": 0.69}, "number_over_+0.8_eV": {"here": 2, "at_the_same_sites_in_the_perfect_film": 0}}, "rough_addition_to_the_shifts_beside_the_defect_if_it_were_alone,_with_no_background_or_free_carriers,_as_a_point_charge_in_the_film's_calculated_static_permittivity_eV": 0.2, "mean_seconds_for_one_hole_on_16_vCPUs,_with_the_last_two_starting_from_r²SCAN's_orbitals": {"the start in PBEsol": 190, "r²SCAN": 329, "LAK": 389, "HSE06": 2475}, "run_times": ["r²SCAN ground state, with core levels and field gradients, in VASP, 2 runs (168 atoms): 425 to 505 s each on 16 vCPUs (AMD EPYC, Intel Xeon).", "single points with a core hole in r²SCAN, then LAK, then HSE06, in VASP, 2 runs (168 atoms): 3,292 to 3,475 s each on 16 vCPUs (AMD EPYC, Intel Xeon).", "LAK ground state, with core levels and field gradients, in VASP (168 atoms): 493 s on 16 vCPUs (AMD EPYC).", "HSE06 ground state, with core levels and field gradients, in VASP (168 atoms): 4,588 s on 16 vCPUs (Intel Xeon)."]}